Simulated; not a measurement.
{"formula": "LaC", "space_group": "C2/m", "property": "electric field gradients and quadrupole couplings", "method": {"name": "r²SCAN+rVV10", "program": "dft", "known_error": "In our tests on 74 crystals, 83 quadrupole couplings of various elements lay typically 10% from the measured ones, and within 25% four times in five, though small ones can be far off."}, "notes": ["The gradients are for atoms at rest. Vzz is the tensor's principal value of largest size. A coupling is the size of eQVzz/h, for the isotope's tabulated quadrupole moment Q (Stone, IAEA, INDC(NDS)-0833, 2021)."], "caution": "Some of these results are doubtful; see the notes after them.", "structure": {"cell": {"a": 7.834, "b": 3.771, "c": 6.733, "beta": 94.7}, "sites": [["La", "4i", 0.1303, 0, 0.2828], ["C", "4i", 0.4207, 0, 0.4532]], "relaxed_in": "r²SCAN+rVV10", "starting_structure": "a calculated one from the Alexandria database"}, "values": {"sites": {"La": {"Vzz_1e21_V_per_m2": -11.0, "asymmetry": 0.99, "isotope": "139La", "quadrupole_coupling_size_MHz": 55.0, "highest_NQR_line_MHz": 10.5}, "C": {"Vzz_1e21_V_per_m2": -4.13, "asymmetry": 0.1}}}, "ground_state": {"method": "r²SCAN+rVV10", "program": "dft", "energy_above_hull_meV_per_atom": 7, "magnetic_order": "none"}, "notes_on_the_results": {"notes": ["At C, a coarser mesh of k-points may change the gradient by up to a quarter, or by 0.04 × 10²¹ V/m² where it is small.", "Where the asymmetry is near 1, Vzz's sign and axis say little."]}, "run_times": {"this_property": ["r²SCAN+rVV10 single point with electric field gradients, 2 runs (4 atoms): 18 s (4,056 k-points) and 35 s (10,800 k-points) on 16 vCPUs (AMD EPYC)."]}}